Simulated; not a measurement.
{"formula": "Sr2Pt2In3", "space_group": "C2/m", "property": "electric field gradients and quadrupole couplings", "method": {"name": "r²SCAN", "program": "dft", "known_error": "These runs use's own PAW data, which differ from the ground state's."}, "notes": ["The gradients are for atoms at rest. Vzz is the tensor's principal value of largest size. A coupling is the size of eQVzz/h, for the isotope's tabulated quadrupole moment Q (Stone, IAEA, INDC(NDS)-0833, 2021). A site's number counts its element's sites in the structure's order.", "Spin–orbit coupling is left out, which can move the gradients at and beside Pt and In. In our tests it moved some heavy elements' by next to nothing, and Bi's in Bi₂Se₃ by over half.", "At Sr, In1 and In2, a coarser mesh of k-points may change the gradient by up to a quarter, or by 0.04 × 10²¹ V/m² where it is small.", "We haven't compared a gradient at Pt with measurement, so the known error doesn't cover it."], "caution": "Some of these results are doubtful; see the notes after them.", "structure": {"cell": {"a": 11.166, "b": 4.464, "c": 7.817, "beta": 116.81}, "sites": [["Sr", "4i", 0.3568, 0, 0.2219], ["Pt", "4i", 0.3665, 0, 0.7942], ["In", "2a", 0, 0, 0], ["In", "4i", 0.1391, 0, 0.4432]], "relaxed_in": "r²SCAN", "starting_structure": "a calculated one from the Alexandria database"}, "values": {"sites": {"Sr": {"Vzz_1e21_V_per_m2": -7.37, "asymmetry": 0.47, "isotope": "87Sr", "quadrupole_coupling_size_MHz": 54.3, "highest_NQR_line_MHz": 8.89}, "Pt": {"Vzz_1e21_V_per_m2": 17.4, "asymmetry": 0.15, "Vzz_axis": "at 82° to its shortest bond (to In)"}, "In1": {"Vzz_1e21_V_per_m2": 19.1, "asymmetry": 0.85, "isotope": "115In", "quadrupole_coupling_size_MHz": 357, "highest_NQR_line_MHz": 55.8}, "In2": {"Vzz_1e21_V_per_m2": -8.39, "asymmetry": 0.96, "isotope": "115In", "quadrupole_coupling_size_MHz": 157, "highest_NQR_line_MHz": 24.0}}}, "ground_state": {"method": "r²SCAN", "program": "dft", "energy_above_hull_meV_per_atom": 52, "magnetic_order": "none"}, "notes_on_the_results": {"notes": ["By Löwdin's projections in the DFT code, Pt's d orbitals hold 9.10 electrons, and dxy + dx²−y² − (dxz + dyz)/2 − dz² is −0.10, with z along the axis of Vzz. These counts move charge from anions to cations, so they compare only between sites with like neighbours, and to about 0.03 electron. A positive imbalance makes Vzz more positive, but uneven p orbitals, which aren't counted, often outweigh it.", "The gradient at Pt is what is left of large parts that cancel.", "Where the asymmetry is near 1, Vzz's sign and axis say little."]}, "run_times": {"this_property": ["r²SCAN single point with electric field gradients (7 atoms, 2,304 k-points): 65 s on 16 vCPUs (Intel Xeon).", "r²SCAN single point with electric field gradients on a coarser k-mesh as a check (7 atoms, 1,152 k-points): 79 s on 4 vCPUs (Intel Xeon).", "r²SCAN single point (7 atoms, 525 k-points): 12 s on 16 vCPUs (AMD EPYC).", "Together these used 26 vCPU-minutes."]}}